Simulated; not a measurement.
{"formula": "FeRuO4", "space_group": "P2_1/c", "property": "effective masses", "method": {"name": "r²SCAN+U without spin–orbit coupling or phonons, as the bare bands' conductivity masses, averaged over each edge's carriers at 300 K", "program": "The DFT code and BoltzTraP2 26.3.1", "known_error": "We have no test on magnets, whose masses depend strongly on the functional and the U."}, "notes": ["A carrier's mass is the harmonic mean over directions.", "The distance to the next band is the least at one k-point, among the states within 0.1 eV of the edge.", "The moments are held in their order, which a real crystal may have lost at 300 K. Another order, even of nearly the same energy, can halve or double a heavy mass.", "These masses can depend strongly on the U, and with the same U two codes differed by a quarter in one of our tests. Real carriers in such a crystal may hop as small polarons, which are left out.", "Coordinates of k are in the reciprocal axes of the conventional cell.", "The remaining notes are on the crystal's structure and ground state.", "r²SCAN+U can choose the wrong magnetic order, or give one to a crystal that really has none."], "caution": "Some of these results are doubtful; see the notes after them.", "structure": {"cell": {"a": 5.486, "b": 4.571, "c": 5.484, "beta": 113.27}, "sites": [["Fe", "2a", 0, 0, 0], ["Ru", "2d", 0.5, 0, 0.5], ["O", "4e", 0.1616, 0.1924, 0.3592], ["O", "4e", 0.3539, 0.7064, 0.6623]], "relaxed_in": "r²SCAN+U (U = 2.5 eV on Fe)", "starting_structure": "a calculated one from the Alexandria database"}, "values": {"electron_mass_mₑ": 1.9, "electron_masses_by_direction_mₑ": {"at 29° from the normal to the ab plane": 0.78, "along b": 6.8, "at 29° from a": 8.7}, "electron_density_of_states_mass_mₑ": 6.7, "effective_density_of_conduction_states_at_300_K_per_cm3": 4.4e+20, "conduction_bottom_at": "Γ", "distance_to_the_next_conduction_band_of_its_spin_eV": 0.18, "hole_mass_mₑ": 1.2, "hole_masses_by_direction_mₑ": {"at 10° from a": 0.84, "along b": 1.2, "at 10° from the normal to the ab plane": 1.8}, "hole_density_of_states_mass_mₑ": 1.3, "effective_density_of_valence_states_at_300_K_per_cm3": 3.9e+19, "valence_top_at": "zone-boundary point k = (0, 0.5, 0)", "distance_to_the_next_valence_band_of_its_spin_eV": 0.22}, "ground_state": {"method": "r²SCAN+U", "program": "dft", "energy_above_hull_meV_per_atom": 0, "magnetic_order": "antiferromagnetic"}, "notes_on_the_results": {"notes": ["The gap of these bands, 0.40 eV, is well under HSE06's, 1.34, but HSE06 can overstate the gaps of such compounds, so either may be the nearer.", "The real crystal may be a metal, without these band edges.", "The remaining notes are on the crystal's structure and ground state.", "The crystal has moments on Ru, which has no U, and in our tests on such compounds the gap in r²SCAN+U was typically a third of HSE06's.", "The ground state leaves out spin–orbit coupling, which is strong on Ru, and can change or remove the moments, and with them the order and any gap."]}, "run_times": {"this_property": ["r²SCAN+U single point with band energies, 6 runs (12 atoms, 288 k-points, spin-polarised): from 13 s (bands at 1 k-point) to 30 s (bands at 320 k-points) on 16 vCPUs (AMD EPYC), summing to 2.3 min.", "BoltzTraP2, band interpolation and Boltzmann transport (12 atoms, 10 bands, 740 irreducible k-points): 23 s on 4 vCPUs (AMD EPYC).", "Together these used 39 vCPU-minutes."]}}